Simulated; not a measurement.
{"formula": "Na6VH8", "space_group": "Fm-3m", "property": "magnetic ground state among collinear orders", "method": {"name": "r²SCAN", "program": "dft", "known_error": "On insulators without a U in our tests, it told rightly whether a magnet has a net moment or is an antiferromagnet in 124 of 135, missed measured ordered moments by 0.4 μB on average, and gave an order to 9 of 22 that really have none. Its competing phases and elements may have used any of our builds. Put on one zero, their energies agreed within 0.13 meV per atom in nine of ten, but about one magnetic run in fifty ended in another state."}, "notes": ["The moments are spins alone, and a site's is that within a sphere whose radius is about 0.4 of its atom's shortest bond."], "caution": "Some of these results are doubtful; see the notes after them.", "structure": {"cell": {"a": 9.32}, "sites": [["Na", "24d", 0, 0.25, 0.25], ["V", "4a", 0, 0, 0], ["H", "8c", 0.25, 0.25, 0.25], ["H", "24e", 0.2042, 0, 0]], "relaxed_in": "r²SCAN", "starting_structure": "a calculated one, made by putting other elements into a structure from the Materials Project or the Crystallography Open Database and relaxing it with the learned potential PET-OMat"}, "values": {"magnetic_order": "antiferromagnetic", "kind_of_order_is_decided_in_this_method": true, "net_moment_μB_per_formula_unit": 0.0, "site_moments_μB": {"V": [1.84, -1.84]}, "list_of_orders": [{"order": "the ground state's order (spins opposed in 2/3 of the V–V pairs at 6.59 Å)", "energy_meV_per_magnetic_atom": -4.5}, {"order": "spins opposed in half of the V–V pairs at 6.59 Å", "energy_meV_per_magnetic_atom": -3.4}, {"order": "parallel spins", "energy_meV_per_magnetic_atom": 0}, {"order": "no moments", "energy_meV_per_magnetic_atom": 2281}]}, "ground_state": {"method": "r²SCAN", "program": "dft", "energy_above_hull_meV_per_atom": 0}, "notes_on_the_results": {"notes": ["By their coarse meshes of k-points, the list's energies can be several meV off.", "Spins are opposed in 2/3 of the V–V pairs at 6.59 Å and in none at 9.32 Å. The spins form alternating (100) layers, 4.7 Å apart. With its spins parallel, the net moment is 3.00 μB per formula unit, which counts the spin outside the spheres too.", "This is the lowest state found from four collinear starts. The list's distances and energies, per V, are from rougher runs with fewer k-points, on the structure relaxed from parallel spins. With the full k-points, and relaxed only where that promised a gain, this state lies 4.5 meV per V below parallel spins. Relaxing this order promised next to no gain, so its structure is the one to which the parallel start relaxed. In the list, the state at +2281 is a metal.", "Without a U, the gap in r²SCAN of a compound with moments on an open d shell can be several times too narrow."]}}